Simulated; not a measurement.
{"formula": "La2Pt3Al4Si2", "space_group": "Cmmm", "property": "surface energy and work function", "of": {"face": "(0 1 0)", "terminations": ["La, with Si at 1.16 Å beneath it as cut", "Pt, with 2 Al at 1.48 Å, Pt at 2.91 Å and 2 Al at 4.35 Å beneath it as cut"]}, "method": {"name": "r²SCAN on a slab", "program": "dft", "known_error": "In our r²SCAN tests, work functions were 0.2 eV too low on average and up to 0.7 (37 faces of 16 crystals), and five elements' mean surface energies within 21% of measurement; compounds' are untested."}, "notes": ["The surface stress is rough: in our test on one face of a metal, it went from 0.8 to 1.9 N/m with the mesh and the thickness.", "The cut breaks 22.4 La–Al (3.44 to 3.49 Å), 22.4 La–Pt (3.25 Å) and 5.6 Pt–Si (2.43 Å) bonds per nm², for the two new faces together.", "The slab's two sides differ, so its energy and stress are their means, and any pair of numbers is in the order of the terminations.", "The slab is bare and stoichiometric. A learned potential (PET-OMat) chose its cut and starting positions, from which r²SCAN relaxed it, with its middle held. A reconstruction may have been missed, and no other thickness was tried.", "The values leave out spin–orbit coupling."], "structure": {"cell": {"a": 4.18, "b": 23.97, "c": 4.28}, "sites": [["La", "4i", 0, 0.1744, 0], ["Pt", "2a", 0, 0, 0], ["Pt", "4j", 0, 0.3785, 0.5], ["Al", "4i", 0, 0.4395, 0], ["Al", "4j", 0, 0.0594, 0.5], ["Si", "4j", 0, 0.277, 0.5]], "relaxed_in": "r²SCAN", "starting_structure": "a calculated one, made by putting other elements into a structure from the Materials Project or the Crystallography Open Database and relaxing it with the learned potential PET-OMat", "slab": {"atoms": 11, "thickness_A": 12.0, "surface_cell": {"a": 4.18, "b": 4.28, "gamma": 90.0}}}, "values": {"mean_surface_energy_J_per_m2": 1.47, "work_function_eV": [2.18, 4.37], "mean_tensile_surface_stress_averaged_over_directions_N_per_m": 1.1, "outer_atoms_move_out_from_slab_middle_A": [{"La": -0.26}, {"Pt": -0.2}]}, "ground_state": {"method": "r²SCAN", "program": "dft", "energy_above_hull_meV_per_atom": 18, "magnetic_order": "none"}, "notes_on_the_results": {"notes": ["Another cut of this face gives 1.55 J/m², as the mean of its two sides."]}, "run_times": {"this_property": ["The learned potential PET-OMat, first guess at the structure, which DFT may not use (11 atoms): 12 s on 4 vCPUs (AMD EPYC).", "The learned potential PET-OMat, screening and relaxations of candidate slabs, 3 runs (at most 112 atoms): from 28 s (1 face) to 3.0 min (15 faces) on 16 vCPUs (Intel Xeon), summing to 4.5 min.", "r²SCAN relaxation in a fixed cell, 4 runs (cell with vacuum): from 14 s (11 atoms, 81 k-points, 4 steps) to 56 s (33 atoms, 27 k-points, 5 steps) on 16 vCPUs, summing to 2.4 min.", "r²SCAN single point, 7 runs: from 9 s (11 atoms, 936 k-points) to 1.9 min (33 atoms, 65 k-points, cell with vacuum) on 16 vCPUs, summing to 6.2 min.", "r²SCAN single point (11 atoms, 169 k-points, cell with vacuum): 80 s on 4 vCPUs (Intel Xeon).", "Together these used 3.6 vCPU-hours.", "These runs were for 4 cuts of its faces together."]}}